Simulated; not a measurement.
{"fragment": "Ru(PhEt)(chd)", "formula": "RuC14H18", "abbreviations": {"PhEt": "ethylbenzene, C8H10", "chd": "1,3-cyclohexadiene, C6H8"}, "face": "Ru(10-15)", "about": "Part of a network of reactions for the thermal atomic layer deposition of Ru on itself. The slab was cut from the crystal at rev-vdW-DF2's lattice (a = 2.711, c = 4.276 Å), and is 7.2 Å thick, with its lowest 50% of atoms held. It has narrow (0001) terraces, between steps of both close-packed sorts. In rev-vdW-DF2's tests of this slab with Cl, CO and an adatom, a finer k-mesh than the energies' moved an energy of adsorption by up to 0.01 eV (0.6%), a wider cell (where the site was the same) by 0.01 eV (0.6%), and more held layers by 0.13 eV (7.0%), where the percentages are of those energies' mean size.", "method": "Plane-wave PAW DFT. rev-vdW-DF2 made the structures and vibrations, from starts that learned potentials proposed, and r²SCAN+rVV10, optB88-vdW and RPBE are single points on those structures. optB88-vdW is close kin to rev-vdW-DF2, so their agreement shows little, and RPBE has no dispersion, so it binds large fragments too weakly. A star marks what is adsorbed. Each fragment is alone in its cell on a clean face, where a film that grows is crowded and rough. Energies are electronic, with no zero-point energy unless they say so. The slab is Ru100, with its lowest 50 atoms held, in a cell of 1.69 nm² by 25 Å, with a dipole correction. Its k-mesh is 2×2 shifted for structures and 2×2 shifted for energies, which are extrapolated from a Gaussian smearing of 0.2 eV. Each energy had a search for lower electronic states. rev-vdW-DF2's also tested for a magnet, and the other methods have spin only where it found one. Free molecules and solids were relaxed in rev-vdW-DF2 too, in cells and meshes of their own, and each method has one cutoff for them and the slab. Atoms count as bonded within 1.22 times the sum of their covalent radii plus 0.1 Å, and hollows of different stacking aren't told apart. Wavenumbers are with the slab held still, so by the reduced mass the stretch of a bond to one of its atoms is too low, by up to about half where that atom is much the lighter.", "search": "The learned potential PET-MAD relaxed 112 starts, which were made by bringing the free molecule down onto the face, so a form that lies behind a barrier isn't among them. It then tried 96 changes to the lowest. Another learned potential relaxed 144 more starts. DFT relaxed 3 of the proposed structures.", "known_errors": ["Against 9 binding energies of H, O and small molecules on Ru, Rh and Ir, derived from measurements, the mean absolute error was 0.33 eV (29% of the mean size) in rev-vdW-DF2, 0.49 (43%) in r²SCAN+rVV10, 0.33 (29%) in optB88-vdW and 0.29 (25%) in RPBE. In rev-vdW-DF2, all of them were too strong. RPBE's error is mostly that of NH₃ and two alkanes, which it binds too weakly or not at all. In rev-vdW-DF2, 7 differences between them of over 0.2 eV (0.61 on average) were 25% off, and 100% had the right sign. So rev-vdW-DF2 missed our pass mark (0.2 eV and 25%, with differences under 50% off and 85% right in sign). Trends between faces are barely tested. No measured case had a halogen, a precursor or a large ligand, or was on Mo or a compound.", "In all 26 whole reactions that were checked against tabulated enthalpies (of metal halides, carbonyls and RuO₄), all four methods put the way from the gaseous precursor to the film too far uphill, by a mean 1.6 to 1.9 eV a molecule (47% to 57% of the mean size). Their spread doesn't show this error, and how it's shared among the steps is unknown.", "A random 75 early fragments were searched again, about three times as hard and from another seed. In rev-vdW-DF2 that found a state over 0.1 eV lower (3% of a mean formation energy) in 6 of them, by at most 0.8 eV. The larger ones among them had had about 50 to 65 starts on PET-MAD, where later ones have 112."], "adsorption_energy_eV": {"reaction": "Ru(PhEt)(chd)(g) → Ru(PhEt)(chd)*", "rev-vdW-DF2": -5.54, "r²SCAN+rVV10": -6.22, "optB88-vdW": -5.38, "RPBE": -2.42, "range": "3.80 eV, 78% of their mean size (0.84 eV without RPBE)", "signs": "agree"}, "formation_energy_eV": {"reaction": "Ru(solid) + 14 CH4(g) → Ru(PhEt)(chd)* + 19 H2(g)", "rev-vdW-DF2": 9.31, "r²SCAN+rVV10": 10.45, "optB88-vdW": 9.43, "RPBE": 14.45, "range": "5.14 eV, 47% of their mean size (1.14 eV without RPBE)", "signs": "agree"}, "desorption": {"about": "Whole, by detailed balance with an ideal gas, assuming that every collision sticks with no barrier, on 15 sites a nm². It may react sooner. The adsorbate's atoms vibrate harmonically on a rigid slab, with imaginary modes and those under 50 cm⁻¹ raised to that, which understates the entropy of what is loosely bound.", "°C": [200, 300, 400], "rev-vdW-DF2_zero_point_change_on_adsorbing_eV": -0.17, "free_energy_of_adsorption_at_10_Pa_eV": {"rev-vdW-DF2": [-4.16, -3.85, -3.55], "r²SCAN+rVV10": [-4.84, -4.54, -4.23], "optB88-vdW": [-4.0, -3.69, -3.39], "RPBE": [-1.04, -0.74, -0.43]}, "log10_rate_constant_per_s": {"rev-vdW-DF2": [-40.7, -30.3, -23.0], "r²SCAN+rVV10": [-47.9, -36.2, -28.1], "optB88-vdW": [-39.0, -28.8, -21.8], "RPBE": [-7.4, -2.8, 0.4], "range": [40.5, 33.4, 28.5], "range_without_RPBE": [8.9, 7.4, 6.3]}}, "in_rev-vdW-DF2": {"bonded": "Ru to 5 Ru; C to 1 Ru (×8); C to 2 Ru", "bonds_to_the_slab_Å": {"Ru1–Ru(s)": [2.54, 2.55, 2.61, 2.65, 2.66], "C9–Ru(s)": [2.16], "C10–Ru(s)": [2.29], "C12–Ru(s)": [2.19], "C14–Ru(s)": [2.25], "C16–Ru(s)": [2.18], "C18–Ru(s)": [2.27], "C20–Ru(s)": [2.14], "C22–Ru(s)": [2.44], "C32–Ru(s)": [2.31, 2.33]}, "own_bonds_Å": {"C2–C6": 1.53, "C6–C9": 1.51, "C9–C10": 1.44, "C10–C12": 1.46, "C12–C14": 1.42, "C14–C16": 1.48, "Ru1–H17": 1.99, "C9–C18": 1.43, "C16–C18": 1.48, "C20–C22": 1.44, "Ru1–C24": 2.14, "C22–C24": 1.45, "C24–C26": 1.53, "C26–C29": 1.54, "C20–C32": 1.45, "C29–C32": 1.53}, "bader_charge_e": -0.68, "bader_charges_e": {"Ru1": 0.19, "C2": 0.02, "C6": 0.05, "C9": -0.08, "C10": -0.1, "C12": -0.11, "C14": -0.1, "C16": -0.15, "C18": -0.13, "C20": -0.12, "C22": -0.13, "C24": -0.15, "C26": 0.05, "C29": 0.04, "C32": -0.2}, "work_function_eV": {"clean": 4.87, "with_it": 3.91}, "d_band_centre_of_the_bonded_atoms_when_clean_eV": -1.41, "largest_move_of_a_slab_atom_Å": 0.15, "wavenumbers_cm-1": "58 73 81 96 102 113 118 140 161 165 179 198 226 254 259 281 299 308 314 339 391 413 443 494 511 512 519 544 574 594 709 713 729 755 772 789 801 814 839 849 863 867 873 906 918 921 942 956 992 1014 1034 1039 1040 1053 1059 1070 1097 1112 1146 1166 1179 1213 1236 1244 1249 1271 1292 1303 1316 1339 1356 1359 1362 1378 1410 1418 1428 1433 1435 1441 1447 2549 2635 2637 2880 2895 2903 2920 2943 2950 2965 2973 2984 2988 3011 3041 3063 3079 3092", "poses_and_their_eV_above_it_on_the_structures_mesh": [["Ru to 5 Ru; C to 1 Ru (×8); C to 2 Ru", 0.0], ["Ru to 5 Ru; C to 1 Ru (×7); C to 2 Ru", 0.23]], "structure_Å": "Ru1 0.00 0.00 0.62; C2 -3.84 -5.89 2.93; H3 -3.49 -6.87 3.29; H4 -4.58 -5.52 3.64; H5 -4.33 -6.03 1.95; C6 -2.65 -4.93 2.81; H7 -2.20 -4.78 3.81; H8 -1.82 -5.42 2.22; C9 -2.95 -3.58 2.21; C10 -4.26 -3.02 2.10; H11 -5.13 -3.64 2.31; C12 -4.45 -1.57 2.15; H13 -5.37 -1.19 2.61; C14 -3.35 -0.70 1.93; H15 -3.38 0.33 2.29; C16 -2.04 -1.28 1.56; H17 -1.19 -0.71 2.04; C18 -1.89 -2.74 1.75; H19 -0.86 -3.11 1.84; C20 1.80 2.73 1.94; H21 2.71 3.32 2.00; C22 1.85 1.30 2.10; H23 2.84 0.83 2.19; C24 0.67 0.58 2.56; H25 0.91 -0.36 3.08; C26 -0.34 1.47 3.28; H27 0.13 1.80 4.23; H28 -1.25 0.91 3.55; C29 -0.72 2.72 2.46; H30 -1.48 2.46 1.70; H31 -1.20 3.46 3.12; C32 0.50 3.36 1.80; H33 0.56 4.48 1.93; Ru(s) -0.73 1.18 -1.50; Ru(s) 0.62 -1.29 -1.50; Ru(s) -2.02 -1.10 -0.61; Ru(s) 1.26 2.24 -0.07; Ru(s) 2.54 -0.16 -0.12; Ru(s) -3.26 -3.41 0.08; Ru(s) -4.59 -0.91 0.06; Ru(s) 0.05 4.63 -0.11"}, "doubts": ["Some of these results are doubtful; see the notes after them."], "notes_on_the_results": {"doubts": ["It is 0.23 eV higher in rev-vdW-DF2 in the lowest pose found with no bond past the usual limit.", "It has a ring that lies on the slab, and holds its Ru by only one carbon, so it's well on the way to splitting.", "In DFT 1 of its 3 starts didn't stay whole, and the lowest of those became Ru(PhEt)* + chd*, so this minimum may be a high and short-lived one, whose energy is no guide to how strongly the face binds it."]}, "run_times": ["a search for a fragment's poses with the learned potential PET-MAD (133 atoms): 1,886 s on 16 vCPUs (AMD EPYC).", "relaxations with a learned potential, and not DFT (133 atoms): 53 s on one shared H100.", "rev-vdW-DF2 relaxation of a slab, 4 runs (100 to 133 atoms): 60 to 4,839 s each on 16 vCPUs (AMD EPYC, Intel Xeon).", "rev-vdW-DF2 single point on a slab, with a search for lower electronic states, 3 runs (100 to 133 atoms): 44 to 915 s each on 16 vCPUs (AMD EPYC, Intel Xeon).", "r²SCAN+rVV10 single point on a slab, with a search for lower electronic states, 2 runs (100 to 133 atoms): 226 to 431 s each on 16 vCPUs (AMD EPYC, Intel Xeon).", "optB88-vdW single point on a slab, with a search for lower electronic states, 2 runs (100 to 133 atoms): 54 to 155 s each on 16 vCPUs (AMD EPYC, Intel Xeon).", "RPBE single point on a slab, with a search for lower electronic states, 2 runs (100 to 133 atoms): 59 to 66 s each on 16 vCPUs (AMD EPYC, Intel Xeon).", "rev-vdW-DF2 force constants of an adsorbate by finite differences in the DFT code, 6 runs (133 atoms): 1,393 to 4,075 s each on 16 vCPUs (AMD EPYC, Intel Xeon)."]}